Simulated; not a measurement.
{"material": "amorphous SiO₂/largely crystalline HfO₂ with an oxide layer of 75% Te and 25% Sr", "family": "dipole layers between amorphous silica and largely crystalline hafnia", "design": {"dopant": "Sr", "codopant": "Te", "share": 75}, "added_cations_1e14_per_cm2": {"Sr": 1.81, "Te": 5.44}, "method": "Learned potentials made this structure. NEP89 quenched the two films, and PET-MAD relaxed them, and then, with every mass set to 25 u, melted the middle of the stack at 5000 K, held it at 3200 K for 4.5 ps, cooled it to 1400 K in 9 ps and then to 100 K, and relaxed it. r²SCAN at 500 eV (PAW, Γ point, dipole correction) then relaxed it for up to 12 steps, towards 0.12 eV/Å. Atoms tagged 0 stayed where the potentials put them, and those tagged 2 moved as one body. The undoped stacks' and crystalline oxides' values were calculated beforehand in the DFT code, with the same PAW files. A threshold shift is the vacuum step of a blank, which is the same stack with a layer of HfO₂, less this stack's.", "check_against_measurements": "This method missed its check: for six elements, differences between mean shifts were 0.32 V off, where 0.25 was allowed and predicting no change gives 0.44. That supports a large change's direction, and not its size. The other quantities are unchecked. Measured with Sr alone, in other stacks: the most negative of five caps of unknown dose (Kirsch et al., Applied Physics Letters, 2008), whose shifts were 0.25 to 0.6 V in size (Sivasubramani et al., VLSI Symposium 2007). No measured shift was compared for Te.", "limits": "There is no silicon channel, gate metal or fixed charge, and the layer was put at the interface by hand. The potentials have no explicit long-range electrostatics. PET-MAD's energies favour large dipoles more than r²SCAN's do, so it probably exaggerates differences between layers. The slab's free faces can set its gap. The melt's height is fixed by an assumed volume for each oxide, which the added thickness mostly repeats.", "note": "This is one small glass. Its step scatters from glass to glass by 0.6 to 1.2 V, depending on the layer, so only the mean of many is a prediction. A state's shares are as the DFT code divides it among the atoms, and another division would give other shares.", "zero_of_the_shifts": "The blank only adds HfO₂ to HfO₂, which should shift nothing, yet its vacuum step lies 0.26 ± 0.05 V from that of the stack with no layer, for an unknown cause. So the zero of these shifts is unsure by about that much, and those from the blank were mostly more negative than the measured ones.", "threshold_shift_of_all_cells_V": {"mean": -0.873, "standard_error": 0.079, "cells": 127, "mean_from_the_stack_with_no_layer": -0.61}, "r2SCAN": {"vacuum_step_hafnia_less_silica_eV": 0.202, "slab_gap_eV": 2.85, "highest_filled_state_shares": {"O": 0.94, "Si": 0.0, "Hf": 0.06, "Te": 0.0, "Sr": 0.01}, "lowest_empty_state_shares": {"O": 0.46, "Si": 0.02, "Hf": 0.01, "Te": 0.5, "Sr": 0.0}, "threshold_shift_V": -1.79, "largest_force_left_eV_per_angstrom": 0.722, "dopants": {"Sr": {"effective_coordination_number": 5.97, "oxygen_bond_angstrom": 2.49, "share_of_its_oxygens_on_Si": 0.08, "share_of_its_oxygens_on_Hf": 0.77}, "Te": {"effective_coordination_number": 3.06, "oxygen_bond_angstrom": 1.903, "share_of_its_oxygens_on_Si": 0.12, "share_of_its_oxygens_on_Hf": 0.5}}, "Si_O_Si_bridges": 47, "oxygens_on_one_Si": 2, "O_O_bonds": 0}, "structure_from_the_learned_potentials": {"cell_angstrom": [10.5, 10.5, 30.0], "elements": "O Si O O Si O O O O O O O Si Si O O Si Si O O Si O O O O O O Si Si O Si Si O Si Si Si O Si O O O Si Si O O O O O Si Si O O Si Si O O O O O O Si O O O O Si O O O O Si O O O O Hf O O Hf O O O O O O O Hf O O O O O O Hf O O O O Hf O O O Hf Hf O O Hf Hf O O O O O O O O Hf O Hf O Hf Hf O Hf O Hf O Hf O Hf Hf O Hf O O Hf O Hf Hf O O Hf O Hf Te O O O O Sr O Sr Te O Te O O O Te O Te O Te O O O", "tags": "1110101000100111000001001001111110110001010111110001001000010100101100101222221122111122212121221122121111222111111212221222212121112121222112111111111111111111111111", "positions_angstrom": [[2.95, 5.123, 10.382], [1.825, 7.993, 11.898], [0.096, 0.212, 17.12], [10.174, 3.996, 5.293], [4.836, 1.971, 11.352], [6.128, 1.006, 5.771], [5.798, 1.276, 10.32], [4.032, 7.667, 8.394], [0.287, 7.834, 7.609], [8.171, 8.088, 7.958], [10.293, 1.828, 11.015], [9.475, 1.37, 5.684], [5.433, 10.312, 6.665], [2.997, 3.774, 9.457], [9.786, 8.413, 9.933], [8.844, 10.168, 11.581], [9.619, 8.668, 8.358], [2.504, 10.096, 6.927], [2.319, 4.42, 5.671], [2.261, 8.677, 6.124], [0.765, 8.012, 6.064], [6.801, 7.188, 9.954], [1.303, 0.606, 6.554], [10.314, 9.224, 5.454], [5.757, 8.619, 12.181], [5.412, 8.695, 6.348], [7.575, 3.194, 5.595], [2.443, 5.068, 11.924], [4.408, 9.556, 11.934], [3.778, 2.684, 10.364], [6.676, 7.395, 11.55], [8.756, 1.234, 11.149], [9.995, 4.264, 9.985], [4.936, 7.294, 7.09], [5.329, 4.69, 12.782], [0.527, 3.194, 10.629], [6.409, 2.52, 7.897], [6.594, 1.3, 8.958], [6.242, 6.45, 7.537], [1.563, 3.022, 9.389], [8.523, 5.543, 8.517], [9.414, 8.684, 11.48], [10.264, 0.127, 6.338], [8.104, 1.318, 9.632], [1.306, 3.868, 11.938], [3.058, 8.845, 12.583], [5.985, 5.976, 12.005], [4.678, 9.697, 15.058], [9.132, 2.937, 6.001], [0.816, 5.0, 5.925], [6.099, 10.469, 8.148], [2.122, 7.958, 10.304], [6.217, 2.586, 6.272], [9.75, 4.507, 8.39], [5.647, 7.608, 16.861], [9.269, 3.171, 7.605], [0.504, 5.069, 7.523], [4.152, 6.164, 6.214], [0.719, 6.55, 5.361], [4.269, 9.428, 10.335], [3.755, 4.588, 6.444], [3.722, 4.826, 12.907], [2.544, 9.824, 8.519], [3.454, 4.271, 8.008], [0.341, 8.548, 12.269], [7.463, 6.754, 8.53], [5.533, 3.2, 12.15], [8.058, 1.932, 12.41], [3.888, 0.28, 6.524], [4.923, 3.544, 5.946], [3.241, 8.666, 9.372], [9.679, 10.195, 7.801], [3.606, 3.288, 18.193], [2.724, 2.42, 22.687], [10.498, 2.412, 22.882], [4.128, 7.661, 23.177], [2.756, 0.663, 24.638], [8.007, 0.664, 24.638], [9.972, 4.098, 18.826], [0.852, 4.462, 17.134], [10.492, 5.908, 22.886], [8.002, 4.162, 24.653], [1.07, 5.544, 19.38], [6.573, 4.069, 20.751], [3.876, 0.553, 21.122], [8.59, 2.193, 18.876], [9.374, 4.158, 23.178], [2.752, 4.16, 24.648], [0.317, 0.657, 24.697], [2.553, 5.12, 15.475], [2.715, 5.906, 22.69], [6.097, 6.198, 19.624], [7.965, 5.906, 22.692], [7.778, 5.761, 20.627], [7.974, 2.422, 22.692], [10.498, 9.406, 22.878], [6.217, 4.572, 17.458], [4.001, 7.636, 20.972], [1.465, 2.411, 24.27], [8.004, 7.659, 24.643], [9.198, 0.754, 20.971], [5.563, 7.666, 24.707], [5.08, 7.836, 18.81], [2.083, 6.205, 17.303], [9.021, 5.396, 14.669], [9.167, 4.183, 20.84], [4.128, 4.162, 23.177], [6.716, 2.414, 24.274], [5.244, 9.411, 22.885], [8.782, 8.573, 16.023], [6.629, 0.536, 20.874], [8.946, 6.077, 18.97], [8.9, 7.59, 21.069], [3.786, 4.419, 20.87], [9.394, 9.32, 19.165], [0.313, 7.66, 24.702], [5.221, 4.351, 19.162], [5.568, 0.662, 24.7], [9.38, 7.657, 23.174], [5.56, 4.162, 24.706], [7.904, 9.55, 20.612], [4.133, 0.664, 23.173], [2.752, 7.659, 24.645], [6.712, 5.912, 24.277], [5.249, 2.415, 22.884], [7.469, 2.225, 20.59], [5.241, 5.914, 22.891], [2.84, 9.497, 20.531], [2.722, 9.41, 22.689], [2.663, 6.113, 20.582], [10.326, 7.553, 19.398], [8.801, 4.058, 17.235], [1.464, 9.407, 24.27], [5.39, 2.342, 16.079], [7.974, 9.41, 22.69], [10.224, 0.749, 19.046], [0.31, 4.158, 24.704], [9.384, 0.659, 23.172], [6.714, 9.411, 24.272], [0.646, 2.543, 19.0], [8.233, 7.671, 12.031], [1.46, 5.906, 24.274], [6.667, 8.747, 19.368], [7.248, 2.797, 17.262], [8.16, 4.221, 13.574], [2.473, 2.187, 15.904], [3.684, 9.198, 18.776], [1.402, 7.823, 20.59], [6.045, 2.426, 18.912], [2.549, 2.344, 20.335], [9.626, 0.295, 14.486], [7.875, 6.331, 16.7], [1.359, 3.689, 15.484], [2.957, 7.647, 16.205], [7.783, 0.832, 14.572], [8.075, 2.786, 14.89], [7.709, 0.917, 16.446], [6.282, 4.664, 14.12], [10.387, 9.412, 15.776], [3.606, 6.13, 18.672], [4.589, 7.895, 15.264], [4.413, 0.673, 12.285], [3.999, 1.765, 17.124], [1.361, 0.154, 19.937], [0.602, 7.502, 17.527], [1.807, 6.458, 12.413]]}, "structure_after_r2SCAN": {"cell_angstrom": [10.5, 10.5, 30.0], "elements": "O Si O O Si O O O O O O O Si Si O O Si Si O O Si O O O O O O Si Si O Si Si O Si Si Si O Si O O O Si Si O O O O O Si Si O O Si Si O O O O O O Si O O O O Si O O O O Si O O O O Hf O O Hf O O O O O O O Hf O O O O O O Hf O O O O Hf O O O Hf Hf O O Hf Hf O O O O O O O O Hf O Hf O Hf Hf O Hf O Hf O Hf O Hf Hf O Hf O O Hf O Hf Hf O O Hf O Hf Te O O O O Sr O Sr Te O Te O O O Te O Te O Te O O O", "tags": "1110101000100111000001001001111110110001010111110001001000010100101100101222221122111122212121221122121111222111111212221222212121112121222112111111111111111111111111", "positions_angstrom": [[2.993, 5.078, 10.447], [1.802, 7.979, 11.871], [-0.348, -0.322, 17.008], [10.174, 3.996, 5.293], [4.847, 1.957, 11.37], [6.128, 1.006, 5.771], [5.886, 1.31, 10.369], [4.032, 7.667, 8.394], [0.287, 7.834, 7.609], [8.171, 8.088, 7.958], [10.351, 1.773, 10.934], [9.475, 1.37, 5.684], [5.433, 10.312, 6.665], [3.033, 3.768, 9.473], [9.783, 8.354, 9.92], [8.82, 10.141, 11.459], [9.619, 8.668, 8.358], [2.504, 10.096, 6.927], [2.319, 4.42, 5.671], [2.261, 8.677, 6.124], [0.765, 8.012, 6.064], [6.798, 7.141, 9.969], [1.303, 0.606, 6.554], [10.314, 9.224, 5.454], [5.738, 8.586, 12.174], [5.412, 8.695, 6.348], [7.575, 3.194, 5.595], [2.423, 5.039, 11.982], [4.398, 9.524, 11.921], [3.821, 2.633, 10.323], [6.663, 7.347, 11.572], [8.813, 1.195, 11.02], [10.004, 4.232, 9.974], [4.936, 7.294, 7.09], [5.285, 4.699, 12.894], [0.557, 3.172, 10.606], [6.409, 2.52, 7.897], [6.594, 1.3, 8.958], [6.242, 6.45, 7.537], [1.597, 3.027, 9.373], [8.523, 5.543, 8.517], [9.395, 8.657, 11.461], [10.264, 0.127, 6.338], [8.14, 1.302, 9.523], [1.297, 3.83, 11.935], [3.032, 8.839, 12.543], [5.953, 5.955, 12.063], [4.468, 9.416, 15.167], [9.132, 2.937, 6.001], [0.816, 5.0, 5.925], [6.099, 10.469, 8.148], [2.113, 7.947, 10.278], [6.217, 2.586, 6.272], [9.75, 4.507, 8.39], [5.232, 7.115, 16.79], [9.269, 3.171, 7.605], [0.504, 5.069, 7.523], [4.152, 6.164, 6.214], [0.719, 6.55, 5.361], [4.277, 9.428, 10.319], [3.755, 4.588, 6.444], [3.679, 4.832, 12.993], [2.544, 9.824, 8.519], [3.454, 4.271, 8.008], [0.322, 8.542, 12.24], [7.463, 6.754, 8.53], [5.48, 3.198, 12.215], [8.096, 1.92, 12.252], [3.888, 0.28, 6.524], [4.923, 3.544, 5.946], [3.238, 8.663, 9.371], [9.679, 10.195, 7.801], [3.204, 2.747, 18.049], [2.246, 1.926, 22.576], [10.021, 1.918, 22.77], [3.65, 7.167, 23.066], [2.279, 0.169, 24.527], [7.53, 0.17, 24.527], [9.534, 3.615, 18.716], [0.511, 4.038, 17.078], [10.014, 5.414, 22.775], [7.524, 3.669, 24.541], [0.503, 5.096, 19.34], [6.093, 3.592, 20.704], [3.411, 0.046, 21.007], [8.156, 1.71, 18.769], [8.897, 3.665, 23.066], [2.274, 3.666, 24.536], [-0.16, 0.163, 24.585], [1.558, 5.025, 15.075], [2.238, 5.412, 22.578], [5.576, 5.689, 19.555], [7.488, 5.412, 22.58], [7.288, 5.269, 20.513], [7.497, 1.928, 22.58], [10.021, 8.913, 22.767], [5.809, 4.097, 17.411], [3.517, 7.138, 20.835], [0.988, 1.917, 24.158], [7.527, 7.165, 24.531], [8.748, 0.274, 20.853], [5.086, 7.172, 24.596], [4.589, 7.338, 18.76], [1.615, 5.879, 17.054], [9.232, 4.483, 14.558], [8.68, 3.686, 20.709], [3.65, 3.669, 23.065], [6.239, 1.92, 24.163], [4.767, 8.917, 22.774], [8.295, 8.033, 15.954], [6.188, 0.068, 20.767], [8.43, 5.587, 18.821], [8.44, 7.083, 20.949], [3.29, 3.939, 20.718], [8.919, 8.836, 19.057], [-0.164, 7.166, 24.59], [4.753, 3.833, 19.099], [5.09, 0.169, 24.588], [8.902, 7.163, 23.063], [5.083, 3.669, 24.594], [7.436, 9.075, 20.514], [3.656, 0.17, 23.062], [2.275, 7.165, 24.533], [6.234, 5.418, 24.166], [4.772, 1.921, 22.773], [7.032, 1.761, 20.498], [4.764, 5.42, 22.779], [2.362, 9.009, 20.417], [2.245, 8.916, 22.577], [2.154, 5.627, 20.45], [9.819, 7.052, 19.314], [8.408, 3.519, 17.068], [0.987, 8.913, 24.158], [5.023, 1.883, 15.976], [7.497, 8.916, 22.578], [9.759, 0.266, 18.949], [-0.167, 3.664, 24.592], [8.907, 0.165, 23.06], [6.237, 8.917, 24.16], [0.206, 2.055, 18.855], [8.216, 7.661, 12.041], [0.983, 5.413, 24.162], [6.173, 8.234, 19.335], [6.771, 2.325, 17.216], [7.947, 3.702, 13.425], [2.272, 2.341, 15.448], [3.2, 8.701, 18.653], [0.917, 7.352, 20.47], [5.632, 1.971, 18.86], [2.122, 1.828, 20.199], [9.105, -0.273, 14.428], [7.424, 5.742, 16.509], [0.633, 3.429, 15.297], [2.58, 7.304, 16.012], [7.316, 0.331, 14.596], [7.583, 2.301, 14.726], [7.272, 0.394, 16.415], [6.222, 4.627, 14.228], [9.921, 8.83, 15.737], [3.052, 5.679, 18.5], [4.269, 7.614, 15.226], [4.438, 0.64, 12.282], [3.401, 1.426, 16.716], [0.89, -0.326, 19.838], [0.127, 7.116, 17.389], [1.784, 6.452, 12.378]]}, "run_times": ["melt and quench of 2 cells with the learned potential PET-MAD, 64 runs (166 atoms): 2,461 to 4,590 s each on 4 vCPUs (AMD EPYC, Intel Xeon).", "r²SCAN relaxation, 128 runs (166 atoms): 135 to 1,340 s each on 16 vCPUs (AMD EPYC, Intel Xeon).", "HSE06 single point, 3 runs (166 atoms): 553 to 999 s each on 16 vCPUs (AMD EPYC, Intel Xeon)."]}